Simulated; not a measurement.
{"step": "Rh(C2H4)2* → Rh(C2H4)* + C2H4*", "covered_by": "Al*, 12 in the cell, or 11.9 a nm²", "face": "RhAl(110)", "about": "Part of a network of reactions for the thermal atomic layer deposition of RhAl on itself. The slab was cut from the crystal at rev-vdW-DF2's lattice (a = 2.990 Å), and is 6.4 Å thick, with its lowest 50% of atoms held and Al and Rh outermost. In rev-vdW-DF2 it had the lowest surface energy of 8 endings of 5 low-index faces that aren't polar, each in its smallest cell, at chemical potentials midway between those of the film's equilibria with its two neighbouring solids. In rev-vdW-DF2's tests of this slab with Cl, CO and an adatom, a finer k-mesh than the energies' moved an energy of adsorption by up to 0.04 eV (2.3%), a wider cell (where the site was the same) by 0.009 eV (0.5%), and more held layers by 0.06 eV (3.7%), where the percentages are of those energies' mean size.", "method": "Plane-wave PAW DFT in our DFT code. rev-vdW-DF2 made the structures and vibrations, from starts that learned potentials proposed, and r²SCAN+rVV10, optB88-vdW and RPBE are single points on those structures. optB88-vdW is close kin to rev-vdW-DF2, so their agreement shows little. RPBE has no dispersion, so it binds large fragments too weakly, to the slab and to each other. A star marks what is adsorbed. Energies are electronic, with no zero-point energy unless they say so. PET-MAD ran with D3 dispersion. The slab is Al32Rh32, with its lowest 32 atoms held, in a cell of 1.01 nm² by 25 Å, with a dipole correction. Its k-mesh is 2×2 shifted for structures and 3×3 for energies, which are extrapolated from a Gaussian smearing of 0.2 eV. Each energy had a search for lower electronic states. rev-vdW-DF2's also tested for a magnet, and the other methods have spin only where it found one. In a bond or a structure the slab's atoms are marked (s) and the layer's (l), and z is from the slab's highest atom under the layer alone. Atoms count as bonded within 1.22 times the sum of their covalent radii plus 0.1 Å, and hollows of different stacking aren't told apart. Wavenumbers are with the slab held still, so by the reduced mass the stretch of a bond to one of its atoms is too low, by up to about half where that atom is much the lighter. The layer is held still too, so the stretch of a heavy atom's bond to one of its light atoms can be several times too low. The layer serves as the surface. Its atoms stay near their places in the lowest arrangement found in which all touch the slab, and none of the slab's moves by over about 1.8 Å. Each energy is taken against that layer alone. Whatever the equation names is added to the whole layer. Whether such a layer would form, or last at a process's temperature, isn't tested here. Each reactant and product is at its lowest found, in a cell of its own with the whole layer.", "the_layer_alone_in_rev-vdW-DF2": {"copies_by_their_bonds": {"Al to 2 Al and 2 Rh": 8, "Al to 2 Al": 4}, "contacts_of_bonding_length_between_copies": {"Al–Al": 20}}, "search": "The learned potential PET-MAD began 32 scans, and refined the lowest. DFT tried 3 of its lowest paths, and a lower one may exist. Moves between sites are taken to be faster than the step.", "known_errors": ["Against 15 barriers of small molecules on Ru, Rh, Ir and NiAl, derived from measurements (three are those of functionals that match molecular beams, one of them RPBE), the mean absolute error was 0.41 eV (46% of the mean size) in rev-vdW-DF2, 0.50 (55%) in r²SCAN+rVV10, 0.35 (39%) in optB88-vdW and 0.16 (18%) in RPBE. On average rev-vdW-DF2 put the 7 from the gas 0.56 eV (77%) too low, the 5 splittings on the surface 0.29 eV (31%) too low and the 3 recombinations 0.28 eV (22%) too high. In rev-vdW-DF2, 29 differences between them of over 0.2 eV (0.87 on average) were 58% off, and 86% had the right sign. So rev-vdW-DF2 missed our pass mark (0.2 eV and 25%, with differences under 50% off and 85% right in sign). RPBE met it. Trends between faces are barely tested. No measured case had a halogen, a precursor or a large ligand, or was on Mo or a silicide.", "In all 26 whole reactions that were checked against tabulated enthalpies (of metal halides, carbonyls and RuO₄), all four methods put the way from the gaseous precursor to the film too far uphill, by a mean 1.6 to 1.9 eV a molecule (47% to 57% of the mean size). Their spread doesn't show this error, and how it's shared among the steps is unknown.", "That check is of clean faces. Among spectators only two values were checked, water's binding among O on Ru and CO's barrier to burning among O on Rh (with 0.44 of a layer, against the measured 0.5), and the mean absolute error was 0.18 eV (20% of the mean size) in rev-vdW-DF2, 0.33 (37%) in r²SCAN+rVV10, 0.18 (21%) in optB88-vdW and 0.27 (30%) in RPBE. These are too few for a pass.", "A lower arrangement may exist. A fragment that is no step's reactant has seldom had such a start.", "It found one for 1 of the 2 that had none.", "In 14 random cases with no spin in the narrower cells, VASP's r²SCAN+rVV10 gave the saddles' heights over their two ends within 0.008 eV of this program's on average (1.0% of their mean size), and 0.04 eV at worst."], "outcome": "The top is a saddle that was converged on DFT's forces, with a negative curvature along its mode. DFT relaxations from its two sides gave the structures before and after it. Those could stop at 0.05 eV/Å, so either may be a shelf and no true minimum.", "top_above_the_reactants_eV": {"covered": {"rev-vdW-DF2": 0.33, "r²SCAN+rVV10": 0.03, "optB88-vdW": 0.52, "RPBE": 0.84, "range": "0.81 eV, 188% of their mean size (0.49 eV without RPBE)"}}, "top_above_the_products_eV": {"covered": {"rev-vdW-DF2": 1.26, "r²SCAN+rVV10": 1.32, "optB88-vdW": 1.28, "RPBE": 1.53, "range": "0.27 eV, 20% of their mean size (0.06 eV without RPBE)"}}, "reaction_energy_eV": {"covered": {"rev-vdW-DF2": -0.93, "r²SCAN+rVV10": -1.29, "optB88-vdW": -0.75, "RPBE": -0.7, "range": "0.59 eV, 64% of their mean size (0.54 eV without RPBE)", "signs": "agree"}, "clean": {"rev-vdW-DF2": 0.02, "r²SCAN+rVV10": 0.01, "optB88-vdW": 0.05, "RPBE": -0.02}}, "rates": {"about": "By transition-state theory, at kT/h over the highest in free energy of the top and the two sides, with no tunnelling, diffusion or count of equivalent paths. Where two fragments meet, a constant is per site, and is to be multiplied by both coverages. The adsorbate's atoms vibrate harmonically on a rigid slab, with imaginary modes and those under 50 cm⁻¹ raised to that, which understates the entropy of what is loosely bound. They leave out the layer's own vibrations and the entropy of its arrangements.", "°C": [200, 300, 400], "forward": {"rev-vdW-DF2_zero_point_change_to_the_top_eV": -0.1, "rev-vdW-DF2_prefactor_over_the_top_at_300_°C_per_s": "3.6e+11", "log10_rate_constant_per_s": {"rev-vdW-DF2": [9.2, 9.6, 9.9], "r²SCAN+rVV10": [12.3, 12.2, 12.1], "optB88-vdW": [7.1, 7.9, 8.4], "RPBE": [3.8, 5.1, 6.1], "range": [8.5, 7.1, 6.0], "range_without_RPBE": [5.2, 4.3, 3.7]}}, "backward": {"rev-vdW-DF2_zero_point_change_to_the_top_eV": -0.06, "rev-vdW-DF2_prefactor_over_the_top_at_300_°C_per_s": "5.5e+11", "log10_rate_constant_per_s": {"rev-vdW-DF2": [-1.0, 1.2, 2.8], "r²SCAN+rVV10": [-1.6, 0.7, 2.4], "optB88-vdW": [-1.2, 1.1, 2.7], "RPBE": [-3.9, -1.2, 0.8], "range": [2.9, 2.4, 2.0], "range_without_RPBE": [0.6, 0.5, 0.4]}}}, "in_rev-vdW-DF2": {"apart": {"Rh(C2H4)2*": "Rh to 4 Al", "Rh(C2H4)*": "Rh to 8 Al", "C2H4*": "C to 1 Al (×2)"}, "along_the_path": {"before": {"eV_against_the_top_on_the_structures_mesh": -0.07, "parting_Rh1–C8_Å": 2.24, "bonded": "Rh to 8 Al and 1 Rh; C to 2 Al; C to 1 Al (×2)"}, "top": {"eV_against_the_top_on_the_structures_mesh": 0.0, "parting_Rh1–C8_Å": 2.47, "bonded": "Rh to 7 Al and 2 Rh; C to 2 Al; C to 1 Al (×3)"}, "after": {"eV_against_the_top_on_the_structures_mesh": -0.51, "parting_Rh1–C8_Å": 3.81, "bonded": "Rh to 7 Al and 2 Rh; C to 1 Al (×2); C to 2 Al"}}, "at_the_top": {"bonds_to_the_slab_Å": {"Rh1–Al(l)": [2.42, 2.56, 2.69, 2.79, 2.8], "Rh1–Al(s)": [2.59, 2.88], "Rh1–Rh(s)": [3.09, 3.14], "C2–Al(l)": [2.06, 2.34], "C5–Al(l)": [2.33], "C8–Al(l)": [2.19], "C11–Al(l)": [2.04]}, "own_bonds_Å": {"Rh1–C5": 2.3, "C2–C5": 1.53, "Rh1–C8": 2.47, "C8–C11": 1.52}, "bader_charge_e": -3.74, "bader_charges_e": {"Rh1": -1.48, "C2": -0.87, "C5": -0.27, "C8": -0.54, "C11": -0.64}, "work_function_eV": {"the_layer_alone": 4.58, "with_it": 4.0}, "wavenumbers_cm-1": "72i 85 116 119 139 147 196 204 214 328 353 382 464 476 592 596 665 885 916 931 956 978 1017 1048 1067 1179 1189 1348 1352 1376 1391 2870 2886 2902 2949 2957 2962 3016 3034"}}, "notes": ["The two faces' tops are bound in unlike ways, so their difference includes a change of path."], "run_times": ["a search for a fragment's layers with the learned potential PET-MAD (84 atoms): 952 s on 16 vCPUs (AMD EPYC).", "anneals by molecular dynamics, and relaxations with a learned potential, and not DFT (76 atoms): 121 s on one shared H100.", "relaxations with a learned potential, and not DFT (76 atoms): 1 s on one shared H100.", "rev-vdW-DF2 relaxation of a slab in our DFT code, 5 runs (76 atoms): 30 to 59 s each on 16 vCPUs (AMD EPYC).", "rev-vdW-DF2 single point on a slab in our DFT code, with a search for lower electronic states, 4 runs (76 to 89 atoms): 47 to 539 s each on 16 vCPUs (AMD EPYC, Intel Xeon).", "a search for a fragment's poses with the learned potential PET-MAD (89 atoms): 886 s on 16 vCPUs (AMD EPYC).", "a search for a step's saddles with the learned potential PET-MAD (89 atoms): 1,083 s on 16 vCPUs (Intel Xeon).", "rev-vdW-DF2 search for a saddle and its ends in our DFT code, with the learned potential PET-MAD choosing the steps (89 atoms): 789 s on 16 vCPUs (AMD EPYC).", "r²SCAN+rVV10 single point on a slab in our DFT code, with a search for lower electronic states, 2 runs (76 to 89 atoms): 81 to 247 s each on 16 vCPUs (AMD EPYC, Intel Xeon).", "optB88-vdW single point on a slab in our DFT code, with a search for lower electronic states, 2 runs (76 to 89 atoms): 40 to 60 s each on 16 vCPUs (AMD EPYC).", "RPBE single point on a slab in our DFT code, with a search for lower electronic states, 2 runs (76 to 89 atoms): 22 to 57 s each on 16 vCPUs (AMD EPYC, Intel Xeon).", "rev-vdW-DF2 force constants of an adsorbate by finite differences in our DFT code, 3 runs (89 atoms): 252 to 1,203 s each on 16 vCPUs (AMD EPYC, Intel Xeon)."]}